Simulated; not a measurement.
{"molecule": "RuF(CO)", "what": "The cross section and rate for the ionisation of carbonylfluororuthenium by electrons, with its polarisability, in the gas", "formula": "CFORu", "ligands": {"CO": "carbonyl"}, "about": "Each species is calculated as one molecule in vacuum, in its lowest form found. Molecules are chosen to fill series, and some have never been made.", "series": ["The ions of MF(CO), in the gas", "The ions of Ru(CO)X, in the gas", "The ions of RuFₙ(CO), in the gas", "The ions of RuF(CO)ₙ, in the gas"], "method": {"structure": "The lowest form found of the neutral, a quartet, from starts that the learned potential OrbMol-v2 proposed. It was relaxed in ωB97X-D3(BJ), in PySCF.", "cross_section": "The binary-encounter-Bethe (BEB) model of Kim and Rudd (Phys. Rev. A 50, 3954), a formula with no fitted constant, on the binding and kinetic energies of Hartree–Fock orbitals from PySCF 2.15.1. Those are in def2-TZVP. The level with the largest share (100%) of the orbital that ωB97X-D3(BJ)'s ion lacks is moved to ωB97M-V's vertical ionisation energy, as is any that lies above that, and the others keep Hartree–Fock's energies, which are often too deep. The rates depend strongly on those levels, so they're rougher than the peak. It's the total over all the ions that a collision gives, but leaves out excitation followed by autoionisation. Orbitals of like energies are listed together. Atoms beyond Ne have that basis uncontracted, and SBKJC core potentials, after Huo and Kim (Chem. Phys. Lett. 319, 576). Ionisation from those cores is left out.", "on_G₀W₀'s_levels": "The same sum, on ωB97X-D3(BJ)'s orbitals in that basis, with their binding energies from PySCF's G₀W₀ (density-fitted, by analytic continuation), and with no level moved. Each estimates a band of the photoelectron spectrum, without spin–orbit coupling, though beyond about 20 eV a real band often breaks up into satellites. Levels that DFT puts deeper than 40 eV only keep DFT's energies, and are marked so. A level's make-up is Löwdin's, in the free atoms' orbitals. Each spin has levels of its own, which only roughly stand for the ion's multiplets.", "dipole_and_polarisability": "ωB97M-V without its VV10 term, in PySCF, with all electrons in x2c-TZVPPall and diffuse functions. The polarisability is the electronic part alone, from the dipole in small static fields."}, "checks_against_measurements": ["On 1 measured peak cross section of a transition metal's compound, BEB on Hartree–Fock's levels is off by 0.30 Å² (2.0%), but that is too few to judge. BEB on G₀W₀'s levels is off by 9.7%.", "The rates, and the cross sections away from the peak, aren't checked.", "On 23 measured first photoelectron bands of transition metals' compounds (mostly closed shells), G₀W₀ is off by a mean of 0.25 eV (2.6%) and at most 0.7 eV, which passes the limit of 5% that was set beforehand. Their deeper levels aren't checked.", "On 16 measured polarisabilities (of hydrides, halides, three metallocenes and OsO4), ωB97M-V is off by a mean of 0.31 Å³ (3.6%), which passes the limit of 6% that was set beforehand, as do its trends. It had no case like this one, so this counts as unchecked."], "doubts": ["Some of these results are doubtful; see the notes after them."], "vertical_ionisation_energy_eV": {"ωB97M-V": 9.5, "PBE0-D3(BJ)": 9.6, "r²SCAN-D4": 9.59, "B2GP-PLYP-D3(BJ)": 9.68, "CCSD(T)": 9.58}, "Hartree–Fock_orbitals_[binding_eV,kinetic_eV,electrons]": [[10.3, 51.7, 1], [10.4, 68.2, 2, "moved to the ionisation energy"], [12.0, 76.3, 2], [14.2, 70.8, 2], [14.6, 76.9, 4], [15.1, 72.0, 2], [18.1, 52.4, 4], [18.4, 52.2, 1], [19.0, 56.4, 1], [22.6, 68.8, 2], [38.7, 105.4, 2], [41.6, 77.7, 2], [57.9, 60.3, 3], [63.8, 59.8, 3], [85.8, 37.4, 1], [90.7, 37.1, 1], [310.2, 436.2, 2], [562.7, 794.4, 2], [711.7, 1013.4, 2]], "BEB_cross_section_Å²": {"10 eV": 0.0433, "12 eV": 0.306, "15 eV": 0.893, "20 eV": 2.37, "30 eV": 4.93, "50 eV": 7.34, "70 eV": 8.19, "100 eV": 8.45, "200 eV": 7.37, "500 eV": 4.69, "1000 eV": 2.94}, "its_peak": {"eV": 96, "Å²": 8.45}, "BEB_rate_coefficient_for_Maxwellian_electrons_m³_per_s": {"kT = 2 eV": {"value": 1.7e-16, "with_the_methods'_highest_and_lowest_ionisation_energies": [1.6e-16, 1.7e-16]}, "kT = 3 eV": {"value": 1.3e-15, "with_the_methods'_highest_and_lowest_ionisation_energies": [1.3e-15, 1.3e-15]}, "kT = 5 eV": {"value": 8.9e-15, "with_the_methods'_highest_and_lowest_ionisation_energies": [8.7e-15, 8.9e-15]}, "kT = 10 eV": {"value": 5e-14, "with_the_methods'_highest_and_lowest_ionisation_energies": [4.9e-14, 5e-14]}}, "on_G₀W₀'s_levels": {"G₀W₀_levels_[binding_eV,kinetic_eV,electrons,make-up]": [[9.4, 70.7, 2, "68% Ru 4d"], [9.5, 51.1, 1, "47% Ru 4d, 31% Ru 5s"], [10.5, 76.5, 2, "54% Ru 4d, 34% F 2p"], [11.9, 69.8, 2, "97% Ru 4d"], [12.8, 76.5, 3, "80% F 2p"], [13.2, 73.7, 3, "64% F 2p, 26% Ru 4d"], [16.5, 53.5, 5, "56% O 2p, 28% C 2p"], [16.7, 59.6, 1, "28% O 2p, 23% Ru 4d"], [19.6, 67.6, 2, "44% O 2p, 24% C 2s"], [33.3, 106.7, 2, "94% F 2s"], [35.4, 78.8, 2, "58% O 2s"], [53.0, 60.5, 3, "99% Ru 4p", "DFT's"], [55.5, 60.4, 3, "99% Ru 4p", "DFT's"], [76.6, 37.5, 1, "98% Ru 4s", "DFT's"], [78.8, 37.5, 1, "98% Ru 4s", "DFT's"], [283.4, 435.4, 2, "99% C 1s", "DFT's"], [525.7, 793.7, 2, "100% O 1s", "DFT's"], [671.0, 1012.9, 2, "100% F 1s", "DFT's"]], "BEB_cross_section_Å²": {"10 eV": 0.0784, "12 eV": 0.482, "15 eV": 1.5, "20 eV": 3.44, "30 eV": 6.37, "50 eV": 8.99, "70 eV": 9.86, "100 eV": 10.0, "200 eV": 8.59, "500 eV": 5.39, "1000 eV": 3.36}, "its_peak": {"eV": 90, "Å²": 10.1}, "BEB_rate_coefficient_for_Maxwellian_electrons_m³_per_s": {"kT = 2 eV": 2.6e-16, "kT = 3 eV": 2e-15, "kT = 5 eV": 1.3e-14, "kT = 10 eV": 6.5e-14}, "agreement": "Its first level, at 9.39 eV, is 1% below ωB97M-V's vertical ionisation energy without its spin–orbit shift. Its peak is 19% above that on Hartree–Fock's levels, and its rate at kT = 3 eV is 52% above theirs."}, "in_ωB97M-V": {"dipole_moment_D": 2.76, "mean_polarisability_Å³": 7.62}, "atoms_in_ωB97X-D3(BJ)_Å": "Ru 0.000 0.000 0.000; F 1.821 -0.162 0.660; C -1.785 0.161 -0.652; O -2.851 0.257 -1.043", "notes_on_the_results": {"doubts": ["In PBE0-D3(BJ), RuF(CO)⁺ at the neutral's structure slid away from the electronic state that it started in.", "The lowest state of RuF(CO)⁺ at the neutral's structure differs from the neutral's by more than one electron's orbital, so a spectrum's first strong band may be another's."]}, "run_times": ["ωB97X-D3(BJ) relaxations of a neutral species, with its vibrations, and its single points in four functionals and with spin–orbit coupling, and its ions at that structure, its Hartree–Fock orbitals and its dipole in small fields, in PySCF (4 atoms): 690 s on 4 vCPUs (Intel Xeon).", "ωB97X-D3(BJ) single points of a neutral and its cation, with the neutral's Hartree–Fock orbitals and G0W0 levels, in PySCF (4 atoms): 80 s on 4 vCPUs (Intel Xeon)."]}